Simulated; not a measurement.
{"formula": "Cd3O2S", "space_group": "Cc", "property": "Seebeck coefficient against doping and temperature", "of": {"carriers": "electrons"}, "method": {"name": "Boltzmann equation at a constant relaxation time, on HSE06's bands with spin–orbit coupling, as our own script fitted them to its levels and r²SCAN's", "program": "The DFT code and BoltzTraP2 26.3.1", "known_error": "In our tests on 16 doped crystals with gaps under 1 eV in r²SCAN, it missed 66 measured coefficients by 20 μV/K in the median, and nine in ten by under 70."}, "notes": ["BoltzTraP2 interpolated the bands from 182 k-points that symmetry leaves distinct, and misses further points near the edges by about 2 meV.", "Each mass is that of one parabolic band with as many electrons and the same conductivity or Seebeck coefficient.", "The values without an axis are for grains of all orientations side by side. In so low a symmetry the axes are the conductivity's principal ones, which are found anew at each doping and temperature.", "While one sign of carrier conducts, the coefficient depends on how the relaxation time changes with energy, and not on its length. The second set of values has scattering in proportion to the density of states, which in doped crystals missed measurements by more, nearly always falling short, and sometimes had the wrong sign.", "The highest power factor is sought among the dopings of 10¹⁷ to 10²¹ per cm³ that give the coefficient the carriers' own sign, and leave the Fermi level within 0.5 eV of the gap.", "Doping only moves the Fermi level in the static crystal's bands, which is crude at 10²¹ per cm³. Phonon drag and polarons are left out, and whether the crystal can be so doped or so heated isn't calculated.", "The remaining notes are on the crystal's structure and ground state.", "The gap of an oxide of Zn, Cd, In or tetravalent Sn in r²SCAN is often half the real one."], "caution": "Some of these results are doubtful; see the notes after them.", "values": {"net_doping_per_cm3": [1e+18, 1e+19, 1e+20, 1e+21], "seebeck_coefficient_microvolt_per_K": {"300 K": [-255, -95, -26, null], "600 K": [-346, -165, -52, null], "900 K": [-403, -215, -78, null]}, "seebeck_coefficient_with_scattering_by_density_of_states_microvolt_per_K": {"300 K": [-203, -59, -9, null], "600 K": [-290, -114, -20, null], "900 K": [-342, -157, -33, null]}, "seebeck_coefficient_by_axis_microvolt_per_K": {"best conducting": {"300 K": [-255, -95, -26, null], "600 K": [-346, -164, -52, null], "900 K": [-402, -214, -77, null]}, "second": {"300 K": [-254, -95, -26, null], "600 K": [-346, -165, -53, null], "900 K": [-403, -215, -78, null]}, "third": {"300 K": [-255, -95, -26, null], "600 K": [-346, -164, -52, null], "900 K": [-403, -214, -77, null]}}, "conductivity_over_relaxation_time_1e18_per_ohm_m_s": {"300 K": [0.17, 1.6, 12, null], "600 K": [0.16, 1.5, 12, null], "900 K": [0.15, 1.4, 12, null]}, "conductivity_over_relaxation_time_by_axis_1e18_per_ohm_m_s": {"best conducting": {"300 K": [0.18, 1.7, 12, null], "600 K": [0.17, 1.6, 12, null], "900 K": [0.15, 1.5, 12, null]}, "second": {"300 K": [0.17, 1.6, 12, null], "600 K": [0.16, 1.5, 12, null], "900 K": [0.15, 1.4, 11, null]}, "third": {"300 K": [0.17, 1.6, 12, null], "600 K": [0.16, 1.5, 12, null], "900 K": [0.15, 1.4, 11, null]}}, "undoped_seebeck_coefficient_microvolt_per_K": {"600 K": -784, "900 K": -538}, "undoped_seebeck_coefficient_with_scattering_by_density_of_states_microvolt_per_K": {"600 K": -940, "900 K": -610}, "undoped_seebeck_coefficient_by_axis_microvolt_per_K": {"best conducting": {"600 K": -600, "900 K": -442}, "second": {"600 K": -884, "900 K": -584}, "third": {"600 K": -901, "900 K": -601}}, "undoped_conductivity_over_relaxation_time_1e18_per_ohm_m_s": {"600 K": 8.5e-05, "900 K": 0.0069}, "undoped_conductivity_over_relaxation_time_by_axis_1e18_per_ohm_m_s": {"best conducting": {"600 K": 9.5e-05, "900 K": 0.0075}, "second": {"600 K": 8.1e-05, "900 K": 0.0067}, "third": {"600 K": 8e-05, "900 K": 0.0066}}, "undoped_carriers_of_each_sign_per_cm3": {"600 K": 480000000000000.0, "900 K": 4.2e+16}, "fermi_level_above_the_conduction_band_bottom_eV": {"300 K": [0.0, 0.1, 0.41, null], "600 K": [-0.07, 0.08, 0.4, null], "900 K": [-0.17, 0.04, 0.39, null]}, "conductivity_mass_in_electron_masses": {"300 K": [0.16, 0.17, 0.24, null], "600 K": [0.18, 0.18, 0.24, null], "900 K": [0.19, 0.2, 0.24, null]}, "seebeck_mass_in_electron_masses": {"300 K": [0.15, 0.16, 0.19, null], "600 K": [0.16, 0.16, 0.19, null], "900 K": [0.17, 0.17, 0.19, null]}, "highest_power_factor_over_relaxation_time_1e10_W_per_m_K2_s": {"300 K": 1.5, "600 K": 4.3, "900 K": 7.7}, "doping_at_that_power_factor_per_cm3": {"300 K": 5e+18, "600 K": 2e+19, "900 K": 3e+19}, "seebeck_coefficient_at_that_power_factor_microvolt_per_K": {"300 K": -133, "600 K": -132, "900 K": -133}, "gap_of_these_bands_eV": 1.14}, "structure": {"cell": {"a": 6.493, "b": 11.371, "c": 6.449, "beta": 108.76}, "sites": [["Cd", "4a", 0, 0.0804, 0], ["Cd", "4a", 0.0561, 0.2263, 0.5059], ["Cd", "4a", 0.0568, 0.3956, 0.0427], ["O", "4a", 0.4116, 0.2587, 0.6427], ["O", "4a", 0.4101, 0.4185, 0.1387], ["S", "4a", 0.4112, 0.0903, 0.1324]], "relaxed_in": "r²SCAN", "starting_structure": "a calculated one from the Alexandria database"}, "ground_state": {"method": "r²SCAN", "program": "dft", "energy_above_hull_meV_per_atom": 88, "magnetic_order": "none"}, "notes_on_the_results": {"notes": ["The bands are r²SCAN's, corrected by a fit to HSE06's own levels at 40 k-points. Near the edges the fit misses a point that is left out of it by about 6 meV, on average.", "The bands have a gap of 1.14 eV, against a gap of 0.42 eV in r²SCAN with spin–orbit coupling.", "Within 0.3 eV of their bottom, the conduction bands have minima at Γ (one valley).", "The undoped values hang on the gap, and the coefficient above all on the assumption that electrons and holes have the same relaxation time. At 600 and 900 K they hold only for a perfect crystal, since a real one's defects can outnumber so few carriers. At 600 K the coefficient can be tens of μV/K off, since the sums count no state over 18 kT from the Fermi level. At 300 K the gap is too wide for the sums to give them.", "A null Seebeck coefficient at one doping is where the Fermi level would lie over 0.5 eV beyond the gap, which wasn't calculated."]}, "run_times": {"this_property": ["r²SCAN+SOC single point with band energies, 7 runs (12 atoms, 100 k-points): from 19 s (bands at 6 k-points) to 47 s (bands at 56 k-points) on 16 vCPUs, summing to 4.0 min.", "Gaussian-process model of a hybrid's correction to the bands, 3 runs: 2 to 3 s each on 4 vCPUs (AMD EPYC), summing to 8 s.", "HSE06+SOC single point with band energies, 3 runs (12 atoms, 3×3×3 k-mesh, light settings): from 84 s (bands at 9 k-points) to 5.8 min (bands at 12 k-points) on 32 vCPUs, summing to 9.2 min.", "BoltzTraP2, band interpolation and Boltzmann transport (12 atoms, 14 bands, 182 irreducible k-points): 26 s on 4 vCPUs (AMD EPYC).", "BoltzTraP2, band interpolation and search for valleys (12 atoms, 14 bands, 182 irreducible k-points): 19 s on 4 vCPUs (AMD EPYC).", "Together these used 6.0 vCPU-hours."]}}